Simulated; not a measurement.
{"formula": "PbIn2Br2Cl2", "space_group": "C2/m", "property": "orbital make-up of the electronic states", "method": {"name": "r²SCAN+rVV10, with Löwdin's projections of the states", "program": "our DFT code", "known_error": "In our tests on 61 crystals, our DFT code and VASP agreed within 0.05 eV on a centre and 1 point on a share nine times in ten, but another choice of orbitals often changes a share by 10 to 60% of itself, and typically moves a centre by 0.1 eV, or by 0.3 for an early metal's d and 0.7 for a metal's p."}, "notes": ["Our DFT code projects the states on free atoms' orbitals, made orthogonal by Löwdin's method, and our own script averages over energy, so counts and shares are approximate.", "A shell's centre is the mean energy of the middle 80% of its filled states, over all its element's atoms, and its marks are the means around their 10% and 90% points. Its count includes its share of the bonds, so a formally empty shell has one too.", "Energies are from the valence-band top, and states are counted down to −17 eV. A shell may have gaps between its marks, so its centre is a mean and needn't be a level. Weight in a distant band can pull a mark far out, and the centre too.", "The shares of the highest filled and the lowest empty state are means over any states that are degenerate with them. Those within 0.3 eV can differ, since a flatter band nearby can outweigh that state.", "The rest of the states lies in shells that aren't named, such as most elements' outer s, or in no orbital, as between the atoms.", "These states are calculated without spin–orbit coupling, which would split Br 4p, In 5p and Pb 6p.", "The remaining notes are on the crystal's structure and ground state.", "Without spin–orbit coupling, the gap in r²SCAN+rVV10 of a compound of Pb, Bi or Po can be far wider than the real one, as it is in PbTe and Bi₂Te₃.", "With spin–orbit coupling a gap in r²SCAN+rVV10 is usually too narrow, so it needn't be nearer the real one than the gap without."], "structure": {"cell": {"a": 15.28, "b": 4.269, "c": 7.679, "beta": 113.57}, "sites": [["Pb", "2a", 0, 0, 0], ["In", "4i", 0.1334, 0, 0.5823], ["Br", "4i", 0.2108, 0, 0.2435], ["Cl", "4i", 0.4812, 0, 0.2371]], "relaxed_in": "r²SCAN+rVV10", "starting_structure": "a calculated one from the Alexandria database"}, "values": {"filled_shells": {"Pb 6s": {"electrons_per_atom": 2.0, "centre_eV": -7.12, "lower_mark_eV": -8.6, "upper_mark_eV": -1.6}, "Pb 6p": {"electrons_per_atom": 1.3, "centre_eV": null, "lower_mark_eV": null, "upper_mark_eV": -2.1}, "In 5s": {"electrons_per_atom": 1.9, "centre_eV": -2.51, "lower_mark_eV": -4.9, "upper_mark_eV": -0.4}, "In 5p": {"electrons_per_atom": 0.9, "centre_eV": null, "lower_mark_eV": null, "upper_mark_eV": -1.5}, "Br 4p": {"electrons_per_atom": 5.4, "centre_eV": -2.54, "lower_mark_eV": -4.2, "upper_mark_eV": -1.1}, "Cl 3p": {"electrons_per_atom": 5.4, "centre_eV": -3.0, "lower_mark_eV": -4.5, "upper_mark_eV": -1.7}}, "shares_within_0.3_eV_of_the_valence_band_top_percent": {"In 5s": 46, "Br 4p": 36, "Cl 3p": 11, "Pb 6s": 3, "In 5p": 1, "Pb 6p": 1, "the rest": 1}, "shares_within_0.3_eV_of_the_conduction_band_bottom_percent": {"Pb 6p": 40, "In 5p": 38, "Br 4p": 4, "Cl 3p": 3, "In 5s": 2, "the rest": 13}, "shares_of_the_highest_filled_state_percent": {"In 5s": 46, "Br 4p": 39, "Cl 3p": 10, "Pb 6s": 4, "the rest": 1}, "shares_of_the_lowest_empty_state_percent": {"Pb 6p": 43, "In 5p": 37, "Br 4p": 5, "Cl 3p": 1, "the rest": 13}}, "ground_state": {"method": "r²SCAN+rVV10", "program": "our DFT code", "energy_above_hull_meV_per_atom": 68, "magnetic_order": "none"}, "notes_on_the_results": {"notes": ["Part of Pb 6p lies far down, among the s bands, which pull its lower mark down to −15.1 eV, and can pull its centre too, which comes out at −5.07 eV, so neither is given as a value.", "Part of In 5p lies far down, among the s bands, which pull its lower mark down to −15.0 eV, and can pull its centre too, which comes out at −4.77 eV, so neither is given as a value."]}, "run_times": {"this_property": ["Our DFT code, r²SCAN+rVV10 single point with density of states (7 atoms, 144 k-points, 1,568-point k-mesh for the density of states): 48 s on 16 vCPUs (Intel Xeon)."]}}